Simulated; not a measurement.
{"formula": "PdIn", "space_group": "Pm-3m", "property": "sound speeds, the Debye temperature, and rough estimates of the thermal conductivity", "method": {"name": "Christoffel's equation for sound, starting from the crystal as relaxed in optB88-vdW", "program": "VASP 6.6.1", "run_in": "optB88-vdW", "by_quantity": ["Debye temperature, longitudinal speed of sound, transverse speed of sound: optB88-vdW, from the elastic constants"], "in_general": "The elastic constants, from strained cells in the ground state's own method, give the speeds and the Debye temperature. Cahill's model gives the conductivity of a glass, and Slack's formula a rough one for the crystal, with no scattering calculated and the anharmonicity guessed from Poisson's ratio. In our test on 51 measured crystals, with r²SCAN's elastic constants, Slack's was typically off by a factor of 2.6, either way. The ground state's own program gives the stresses. Our own scripts fit the elastic constants to them, and apply the published formulas."}, "structure": {"cell": {"a": 3.303}, "sites": [["Pd", "1a", 0, 0, 0], ["In", "1b", 0.5, 0.5, 0.5]], "relaxed_in": "optB88-vdW", "starting_structure": "a calculated one from the Materials Project"}, "values": {"longitudinal_sound_speed_of_a_polycrystal_in_km/s": 3.75, "shear_sound_speed_of_a_polycrystal_in_km/s": 1.56, "Debye_mean_of_the_sound_speeds_in_km/s": 1.74, "highest_sound_speed_in_any_direction_in_km/s": 3.95, "lowest_sound_speed_in_any_direction_in_km/s": 1.17, "acoustic_impedance_of_a_polycrystal_in_MRayl": 38.2, "Debye_temperature_from_the_elastic_constants_in_K": 198, "least_lattice_thermal_conductivity_at_300_K_by_Cahill's_model_in_W/(m_K)": 0.53, "lattice_thermal_conductivity_at_300_K_by_Slack's_formula_in_W/(m_K)": null}, "notes_on_the_results": {"notes": ["Sound, from the elastic constants by VASP's optB88-vdW: in a polycrystal 3.75 km/s lengthwise and 1.56 in shear, from a bulk modulus of 111 GPa, a shear modulus of 24.7 GPa and a density of 10.19 g/cm³. Its acoustic impedance is 38.2 MRayl.", "The three waves' speeds in km/s are 3.56, 1.89 and 1.89 along a. Over all directions they range from 1.17 to 3.95.", "Debye temperature: 198 K, from a mean speed of 1.74 km/s, which is over the single crystal's directions and weights the slowest waves most.", "Cahill's model gives 0.53 W/(m K) at 300 K for the conductivity that its lattice would have as a glass, which is roughly the least that it could have.", "In optB88-vdW it is a metal, whose electrons carry and scatter heat, so Slack's estimate is left out."]}, "run_times": {"this_calculation": ["The learned potential PET-OMat, finite-difference Hessian to precondition DFT's relaxation, 2 runs (2 atoms): 1 s each on 4 vCPUs (Intel Xeon).", "VASP, optB88-vdW relaxation in a fixed cell for the elastic constants, 2 runs (2 atoms, 25×25×25 k-mesh, 1 step): 4.1 to 4.5 min each on 16 vCPUs (AMD EPYC).", "Together these used 2.3 vCPU-hours."]}}